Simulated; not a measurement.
{"formula": "Fe2PdCl8", "space_group": "C2/m", "property": "band gap", "method": {"name": "HSE06, without phonons or spin–orbit coupling", "program": "dft", "known_error": "In our tests on 44 magnetic insulators of 3d metals, HSE06 missed the measured gap, mostly an edge of absorption, by 0.7 eV on average, and was usually too wide."}, "notes": ["Whether the gap is direct is judged in the zone of the magnetic cell, which is twice as large as the crystal's primitive cell and folds its bands.", "Excitations within a partly filled d shell can absorb light far below this gap.", "The remaining notes are on the crystal's structure and ground state.", "r²SCAN+U+rVV10 can choose the wrong magnetic order, or give one to a crystal that really has none."], "values": {"band_gap_eV": 2.87, "gap_type": "direct", "least_direct_gap_eV": 2.87, "sizes_of_the_largest_moments_within_atomic_spheres_μB": {"Fe": 3.88, "Cl": 0.19}}, "structure": {"cell": {"a": 11.827, "b": 7.208, "c": 6.75, "beta": 93.58}, "sites": [["Fe", "4i", 0.2084, 0, 0.3287], ["Pd", "2a", 0, 0, 0], ["Cl", "4i", 0.1594, 0, 0.6331], ["Cl", "4i", 0.3882, 0, 0.3084], ["Cl", "8j", 0.1171, 0.2282, 0.145]], "relaxed_in": "r²SCAN+U+rVV10 (U = 2.5 eV on Fe)", "starting_structure": "a calculated one, made by putting other elements into a structure from the Materials Project or the Crystallography Open Database and relaxing it with the learned potential PET-OMat"}, "ground_state": {"method": "r²SCAN+U+rVV10", "program": "dft", "energy_above_hull_meV_per_atom": 76, "band_gap_eV": 1.59, "magnetic_order": "antiferromagnetic"}, "run_times": {"this_property": ["HSE06 single point with band energies (22 atoms, 18 k-points, bands at 4 k-points, spin-polarised): 72 s on 32 vCPUs (Intel Xeon)."]}}